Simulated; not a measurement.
{"formula": "HfGeO4", "space_group": "I4_1/a", "property": "relaxed structure and ground state", "method": {"name": "r²SCAN+rVV10", "program": "dft", "spin_orbit_shift_from": {"band gap": "r²SCAN+rVV10+SOC", "formation energy": "r²SCAN+rVV10+SOC"}, "in_general": "The crystal is relaxed with density functional theory in a plane-wave PAW code, using r²SCAN+rVV10, with spin. That is r²SCAN, a meta-GGA functional, with the nonlocal rVV10 term for dispersion forces. DFT starts from a learned potential's guess (PET-MAD or PET-OMat) where that lies near the starting structure, and from the starting structure too where the guess goes far. A few collinear magnetic orders are tried wherever a moment survives, and the relaxation keeps the starting symmetry unless such an order lowers it. All this is at 0 K, for perfectly ordered crystals, without zero-point energy, spin–orbit coupling or a Hubbard U.", "caveats": ["In tests, the formation energies of hafnium's oxides and nitrides differed by up to 0.07 eV per atom between programs that used the same functional."]}, "values": {"volume_Å3_per_atom": 10.26, "density_g_per_cm3": 8.5, "formation_energy_eV_per_atom": -2.904, "cohesive_energy_eV_per_atom": 6.59, "band_gap_eV": 5.02, "least_direct_gap_eV": 5.16, "formation_energy_with_spin_orbit_eV_per_atom": -2.901, "band_gap_with_spin_orbit_eV": 5.01, "magnetic_order": "none"}, "structure": {"origin_choice": 2, "cell": {"a": 4.845, "c": 10.483}, "sites": [["Hf", "4a", 0, 0.25, 0.125], ["Ge", "4b", 0, 0.25, 0.625], ["O", "16f", 0.1726, 0.0181, 0.2929]], "relaxed_in": "r²SCAN+rVV10", "starting_structure": "a measured one from the Crystallography Open Database", "before_relaxation": {"space_group": "I4_1/a", "origin_choice": 2, "cell": {"a": 4.862, "c": 10.497}, "sites": [["Hf", "4a", 0, 0.25, 0.125], ["Ge", "4b", 0, 0.25, 0.625], ["O", "16f", 0.1739, 0.0178, 0.2919]]}}, "measured": ["Measured at an unlisted temperature: a = 4.862 Å and c = 10.497 Å (Ennaciri et al., Journal of the Less Common Metals, 1986; COD 1001684). The relaxed volume is 0.8% smaller. In the measured cell, the relaxed fractional coordinates put every atom within 0.02 Å of its measured place."], "notes_on_the_results": {"notes": ["Relaxed HfGeO₄: space group I4_1/a, 12 atoms in the primitive cell, 10.26 Å³ per atom, 8.50 g/cm³", "Neighbours: Hf has 8 O (4 at 2.13 and 4 at 2.25 Å) [HfO₈ triangular dodecahedron]. Ge has 4 O at 1.77 Å [GeO₄ tetrahedron, angles 104 to 122°]. O has 1 Ge at 1.77 Å and 2 Hf at 2.13 and 2.25 Å. The shortest Hf–Ge distance is 3.43 Å, Hf–Hf 3.57 Å and Ge–Ge 3.57 Å.", "Formation energy: −2.904 eV per atom, from hcp Hf (space group P6_3/mmc), Ge (space group Fd-3m) and O₂ molecules.", "Magnetism: no moments survive from a start with parallel spins.", "Band gap (r²SCAN+rVV10): 5.02 eV, indirect, from Γ to a point near k = (0.58, 0.15, 0.02). The least direct gap is 5.16 eV, at a point near k = (0.6, 0.13, 0.03). Here k is in the reciprocal axes of the conventional cell.", "Band gap in r²SCAN+rVV10, with spin–orbit coupling: 5.01 eV, against 5.02 eV without it. With it the least direct gap is 5.15 eV.", "In r²SCAN+rVV10 the coupling raises the formation energy by 0.003 eV per atom, to −2.901."]}, "run_times": {"this_calculation": ["r²SCAN+rVV10 single point, 3 runs (12 atoms): from 5 s (4×4×4 k-mesh) to 12 s (432 k-points) on 4 vCPUs (Intel Xeon), summing to 26 s.", "r²SCAN+rVV10 relaxation (12 atoms, 75 k-points, 5 steps): 6 s on 4 vCPUs (Intel Xeon 6975P-C).", "r²SCAN+rVV10 single point with band energies, 3 runs (12 atoms, 75 k-points): from 8 s (bands at 81 k-points) to 10 s (bands at 30 k-points) on 4 vCPUs (Intel Xeon), summing to 27 s.", "r²SCAN+rVV10+SOC single point with band energies (12 atoms, 4×4×4 k-mesh, bands at 11 k-points): 14 s on 4 vCPUs (Intel Xeon 6975P-C).", "Together these used 4.9 vCPU-minutes."]}}